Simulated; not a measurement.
{"formula": "CaMg2Al6O12", "space_group": "P-6", "property": "spin–orbit splittings at the band edges", "method": {"name": "r²SCAN with spin–orbit coupling", "program": "dft", "known_error": "In our tests on 11 semiconductors with no atom heavier than tellurium, r²SCAN's split-off energies were typically 5% under the measured ones (in Carrier and Wei, arXiv:cond-mat/0403409), while its gaps are usually too narrow, and its spin splittings have had only one test against measurement (Sakano et al., arXiv:1205.3005)."}, "notes": ["The bands, and so the gap, were made self-consistent with spin–orbit coupling, with no atom moved.", "Coordinates of k are in the reciprocal axes of the conventional cell.", "The remaining notes are on the crystal's structure and ground state.", "The gap in r²SCAN is typically 20 to 30% too narrow, by our tests."], "structure": {"cell": {"a": 8.752, "c": 2.8}, "sites": [["Ca", "1a", 0, 0, 0], ["Mg", "1c", "1/3", "2/3", 0], ["Mg", "1f", "2/3", "1/3", 0.5], ["Al", "3j", 0.0131, 0.3564, 0], ["Al", "3k", 0.3558, 0.3463, 0.5], ["O", "3j", 0.1088, 0.7982, 0], ["O", "3j", 0.5336, 0.4019, 0], ["O", "3k", 0.1297, 0.5303, 0.5], ["O", "3k", 0.2913, 0.1017, 0.5]], "relaxed_in": "r²SCAN", "starting_structure": "a calculated one from the Alexandria database"}, "values": {"r²SCAN_gap_without_the_coupling_eV": 3.87, "r²SCAN_gap_with_the_coupling_eV": 3.86, "valence_top_at": "near k = (0, 0, 0.08)", "conduction_bottom_at": "Γ", "valence_spin_splitting_meV": 1, "conduction_spin_splitting_meV": 0, "conduction_spin_splitting_coefficient_α_eV_Å": "under 0.05"}, "ground_state": {"method": "r²SCAN", "program": "dft", "energy_above_hull_meV_per_atom": 65, "magnetic_order": "none"}, "notes_on_the_results": {"notes": ["Without the coupling, neither edge is a threefold level that lies clear of the other bands, so no split-off energy is given.", "Spins at the valence edge: the band's two branches lie within 1 meV of each other. The edge lies 0.187 Å⁻¹ from Γ, where time reversal makes them meet, and 12 meV higher than the band there. That is more than the splitting, so the edge has been moved by something else, and no linear coefficient describes it.", "Spins at the conduction edge: the band's two branches lie within 1 meV of each other. Near Γ they have no splitting that is linear in k, or one with a coefficient under 0.05 eV Å."]}, "run_times": {"this_property": ["r²SCAN+SOC single point with band energies (21 atoms, 72 k-points, with a search for the band edges over many further k-points): 37 s on 16 vCPUs (AMD EPYC)."]}}